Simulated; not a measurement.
{"formula": "KSrAsO4·8H2O", "space_group": "I4_1md", "property": "infrared spectrum", "method": {"name": "r²SCAN, from the harmonic vibrations at Γ and the Born charges", "program": "dft", "known_error": "In our tests of r²SCAN on 200 measured infrared and Raman lines of 41 crystals, half of the frequencies were within 1.6% and nine in ten within 7%, soft ones worst, but no intensity was compared with a measurement."}, "notes": ["By symmetry, the optical modes are 26B1 + 19B2, seen in Raman spectra alone; 25A1 + 47E, seen in both Raman and infrared spectra; and 19A2, seen in neither.", "Only a few kinds of bond are examined in naming a mode's motion, so it may also stretch others.", "The lines are at their harmonic, transverse frequencies. Stability away from Γ wasn't calculated. Intensities are areas, averaged over directions and for a mole of the formula as it's written. A relative one has the largest as 100, and is null where symmetry forbids the line. Brackets give the direction of the field that is absorbed. Only the main shares of the kinetic energy are given.", "Harmonic stretches of bonds to H lie several per cent above the real ones.", "The remaining notes are on the crystal's structure and ground state.", "The gap in r²SCAN is typically 20 to 30% too narrow, by our tests."], "structure": {"cell": {"a": 7.108, "c": 23.53}, "sites": [["K", "4a", 0, 0, -0.0002], ["Sr", "4a", 0, 0, 0.1596], ["H", "16c", 0.1095, 0.3543, 0.074], ["H", "16c", 0.1099, 0.1412, 0.3465], ["H", "16c", 0.1696, 0.2289, 0.6759], ["H", "16c", 0.1743, 0.2929, 0.7385], ["As", "4a", 0, 0, 0.5828], ["O", "8b", 0, 0.1981, 0.623], ["O", "8b", 0, 0.219, 0.3375], ["O", "8b", 0, 0.2831, 0.0872], ["O", "8b", 0, 0.3013, 0.7929], ["O", "16c", 0.2313, 0.2576, 0.4559]], "relaxed_in": "r²SCAN", "starting_structure": "a calculated one from the Materials Project"}, "values": {"infrared_active_lines": 72, "strongest_line_cm-1": 3334, "its_intensity_km_per_mol": 5978, "total_intensity_km_per_mol": 29895, "highest_polar_longitudinal_frequency_cm-1": 3547, "lines": [{"frequency_cm-1": 54, "symmetry": "E (⊥ c)", "relative_intensity": 0, "raman_active": true, "kinetic_energy": "O 44%, Sr 31%, As 20%"}, {"frequency_cm-1": 69, "symmetry": "E (⊥ c)", "relative_intensity": 0, "raman_active": true, "kinetic_energy": "O 50%, K 26%"}, {"frequency_cm-1": 76, "symmetry": "B1", "relative_intensity": null, "raman_active": true, "kinetic_energy": "Sr 49%, O 26%, K 23%"}, {"frequency_cm-1": 94, "symmetry": "A1 (∥ c)", "relative_intensity": 1, "raman_active": true, "kinetic_energy": "O 30%, As 27%, Sr 27%"}, {"frequency_cm-1": 97, "symmetry": "A2", "relative_intensity": null, "raman_active": false, "kinetic_energy": "O 95%", "motion": "shifts H₂O groups"}, {"frequency_cm-1": 99, "symmetry": "E (⊥ c)", "relative_intensity": 0, "raman_active": true, "kinetic_energy": "O 64%"}, {"frequency_cm-1": 103, "symmetry": "B2", "relative_intensity": null, "raman_active": true, "kinetic_energy": "O 94%", "motion": "shifts H₂O groups"}, {"frequency_cm-1": 107, "symmetry": "E (⊥ c)", "relative_intensity": 2, "raman_active": true, "kinetic_energy": "O 45%, As 20%, K 20%"}, {"frequency_cm-1": 111, "symmetry": "E (⊥ c)", "relative_intensity": 0, "raman_active": true, "kinetic_energy": "O 43%, Sr 31%, K 16%"}, {"frequency_cm-1": 116, "symmetry": "B1", "relative_intensity": null, "raman_active": true, "kinetic_energy": "O 48%, As 43%", "motion": "shifts AsO₄ groups"}, {"frequency_cm-1": 123, "symmetry": "E (⊥ c)", "relative_intensity": 0, "raman_active": true, "kinetic_energy": "O 44%, K 26%, Sr 25%"}, {"frequency_cm-1": 123, "symmetry": "B1", "relative_intensity": null, "raman_active": true, "kinetic_energy": "O 38%, K 36%, Sr 15%"}, {"frequency_cm-1": 127, "symmetry": "A1 (∥ c)", "relative_intensity": 0, "raman_active": true, "kinetic_energy": "K 55%, O 25%, Sr 18%"}, {"frequency_cm-1": 133, "symmetry": "E (⊥ c)", "relative_intensity": 0, "raman_active": true, "kinetic_energy": "O 87%", "motion": "shifts H₂O groups"}, {"frequency_cm-1": 135, "symmetry": "B2", "relative_intensity": null, "raman_active": true, "kinetic_energy": "O 94%", "motion": "shifts H₂O groups"}, {"frequency_cm-1": 141, "symmetry": "E (⊥ c)", "relative_intensity": 0, "raman_active": true, "kinetic_energy": "O 71%, K 19%"}, {"frequency_cm-1": 141, "symmetry": "A2", "relative_intensity": null, "raman_active": false, "kinetic_energy": "O 93%", "motion": "shifts H₂O groups"}, {"frequency_cm-1": 149, "symmetry": "A1 (∥ c)", "relative_intensity": 0, "raman_active": true, "kinetic_energy": "O 74%", "motion": "shifts H₂O groups"}, {"frequency_cm-1": 149, "symmetry": "B2", "relative_intensity": null, "raman_active": true, "kinetic_energy": "O 92%", "motion": "shifts H₂O groups"}, {"frequency_cm-1": 152, "symmetry": "B1", "relative_intensity": null, "raman_active": true, "kinetic_energy": "O 61%, K 30%", "motion": "shifts H₂O groups"}, {"frequency_cm-1": 154, "symmetry": "A2", "relative_intensity": null, "raman_active": false, "kinetic_energy": "O 94%", "motion": "shifts H₂O groups"}, {"frequency_cm-1": 156, "symmetry": "E (⊥ c)", "relative_intensity": 1, "raman_active": true, "kinetic_energy": "O 82%", "motion": "shifts H₂O groups"}, {"frequency_cm-1": 173, "symmetry": "A1 (∥ c)", "relative_intensity": 2, "raman_active": true, "kinetic_energy": "O 69%", "motion": "shifts H₂O groups"}, {"frequency_cm-1": 177, "symmetry": "E (⊥ c)", "relative_intensity": 0, "raman_active": true, "kinetic_energy": "O 62%, K 29%"}, {"frequency_cm-1": 183, "symmetry": "B2", "relative_intensity": null, "raman_active": true, "kinetic_energy": "O 92%", "motion": "shifts H₂O groups"}, {"frequency_cm-1": 191, "symmetry": "B1", "relative_intensity": null, "raman_active": true, "kinetic_energy": "O 74%, Sr 16%", "motion": "shifts H₂O groups"}, {"frequency_cm-1": 194, "symmetry": "E (⊥ c)", "relative_intensity": 0, "raman_active": true, "kinetic_energy": "O 85%", "motion": "shifts H₂O groups"}, {"frequency_cm-1": 203, "symmetry": "B1", "relative_intensity": null, "raman_active": true, "kinetic_energy": "O 90%", "motion": "shifts H₂O groups"}, {"frequency_cm-1": 209, "symmetry": "A2", "relative_intensity": null, "raman_active": false, "kinetic_energy": "O 91%", "motion": "shifts H₂O groups"}, {"frequency_cm-1": 210, "symmetry": "A1 (∥ c)", "relative_intensity": 0, "raman_active": true, "kinetic_energy": "O 89%", "motion": "shifts H₂O groups"}, {"frequency_cm-1": 212, "symmetry": "E (⊥ c)", "relative_intensity": 0, "raman_active": true, "kinetic_energy": "O 83%", "motion": "shifts H₂O groups"}, {"frequency_cm-1": 213, "symmetry": "E (⊥ c)", "relative_intensity": 2, "raman_active": true, "kinetic_energy": "O 78%", "motion": "shifts H₂O groups"}, {"frequency_cm-1": 221, "symmetry": "A2", "relative_intensity": null, "raman_active": false, "kinetic_energy": "O 91%", "motion": "shifts H₂O groups"}, {"frequency_cm-1": 223, "symmetry": "E (⊥ c)", "relative_intensity": 0, "raman_active": true, "kinetic_energy": "O 82%", "motion": "shifts H₂O groups"}, {"frequency_cm-1": 229, "symmetry": "E (⊥ c)", "relative_intensity": 0, "raman_active": true, "kinetic_energy": "O 81%", "motion": "shifts H₂O groups"}, {"frequency_cm-1": 236, "symmetry": "B2", "relative_intensity": null, "raman_active": true, "kinetic_energy": "O 90%", "motion": "shifts H₂O groups"}, {"frequency_cm-1": 238, "symmetry": "A2", "relative_intensity": null, "raman_active": false, "kinetic_energy": "O 91%", "motion": "shifts H₂O groups"}, {"frequency_cm-1": 239, "symmetry": "B1", "relative_intensity": null, "raman_active": true, "kinetic_energy": "O 88%", "motion": "shifts H₂O groups"}, {"frequency_cm-1": 243, "symmetry": "E (⊥ c)", "relative_intensity": 0, "raman_active": true, "kinetic_energy": "O 89%", "motion": "shifts H₂O groups"}, {"frequency_cm-1": 246, "symmetry": "A1 (∥ c)", "relative_intensity": 1, "raman_active": true, "kinetic_energy": "O 89%", "motion": "shifts H₂O groups"}, {"frequency_cm-1": 249, "symmetry": "E (⊥ c)", "relative_intensity": 2, "raman_active": true, "kinetic_energy": "O 89%", "motion": "shifts H₂O groups"}, {"frequency_cm-1": 255, "symmetry": "A1 (∥ c)", "relative_intensity": 0, "raman_active": true, "kinetic_energy": "O 86%", "motion": "shifts H₂O groups"}, {"frequency_cm-1": 261, "symmetry": "B1", "relative_intensity": null, "raman_active": true, "kinetic_energy": "O 86%", "motion": "shifts H₂O groups"}, {"frequency_cm-1": 263, "symmetry": "A1 (∥ c)", "relative_intensity": 0, "raman_active": true, "kinetic_energy": "O 88%", "motion": "shifts H₂O groups"}, {"frequency_cm-1": 282, "symmetry": "B2", "relative_intensity": null, "raman_active": true, "kinetic_energy": "O 93%", "motion": "shifts H₂O groups"}, {"frequency_cm-1": 283, "symmetry": "B1", "relative_intensity": null, "raman_active": true, "kinetic_energy": "O 82%", "motion": "shifts H₂O groups"}, {"frequency_cm-1": 285, "symmetry": "E (⊥ c)", "relative_intensity": 0, "raman_active": true, "kinetic_energy": "O 76%", "motion": "shifts H₂O groups"}, {"frequency_cm-1": 291, "symmetry": "E (⊥ c)", "relative_intensity": 0, "raman_active": true, "kinetic_energy": "O 76%", "motion": "shifts H₂O groups"}, {"frequency_cm-1": 300, "symmetry": "B1", "relative_intensity": null, "raman_active": true, "kinetic_energy": "O 92%", "motion": "shifts H₂O groups"}, {"frequency_cm-1": 308, "symmetry": "A1 (∥ c)", "relative_intensity": 0, "raman_active": true, "kinetic_energy": "O 92%", "motion": "shifts H₂O groups"}, {"frequency_cm-1": 345, "symmetry": "B2", "relative_intensity": null, "raman_active": true, "kinetic_energy": "O 96%", "motion": "bends AsO₄ groups"}, {"frequency_cm-1": 361, "symmetry": "B1", "relative_intensity": null, "raman_active": true, "kinetic_energy": "O 93%", "motion": "bends AsO₄ groups"}, {"frequency_cm-1": 363, "symmetry": "A1 (∥ c)", "relative_intensity": 0, "raman_active": true, "kinetic_energy": "O 92%", "motion": "bends AsO₄ groups"}, {"frequency_cm-1": 370, "symmetry": "A2", "relative_intensity": null, "raman_active": false, "kinetic_energy": "O 96%", "motion": "bends AsO₄ groups"}, {"frequency_cm-1": 391, "symmetry": "A1 (∥ c)", "relative_intensity": 2, "raman_active": true, "kinetic_energy": "O 78%, As 19%", "motion": "bends AsO₄ groups"}, {"frequency_cm-1": 397, "symmetry": "B1", "relative_intensity": null, "raman_active": true, "kinetic_energy": "O 80%", "motion": "bends AsO₄ groups"}, {"frequency_cm-1": 400, "symmetry": "E (⊥ c)", "relative_intensity": 0, "raman_active": true, "kinetic_energy": "O 75%, As 21%", "motion": "bends AsO₄ groups"}, {"frequency_cm-1": 418, "symmetry": "E (⊥ c)", "relative_intensity": 6, "raman_active": true, "kinetic_energy": "O 79%, As 15%", "motion": "bends AsO₄ groups"}, {"frequency_cm-1": 563, "symmetry": "A2", "relative_intensity": null, "raman_active": false, "kinetic_energy": "H 99%", "motion": "turns H₂O groups"}, {"frequency_cm-1": 565, "symmetry": "B2", "relative_intensity": null, "raman_active": true, "kinetic_energy": "H 99%", "motion": "turns H₂O groups"}, {"frequency_cm-1": 591, "symmetry": "E (⊥ c)", "relative_intensity": 2, "raman_active": true, "kinetic_energy": "H 95%", "motion": "turns H₂O groups"}, {"frequency_cm-1": 605, "symmetry": "A2", "relative_intensity": null, "raman_active": false, "kinetic_energy": "H 99%", "motion": "turns H₂O groups"}, {"frequency_cm-1": 623, "symmetry": "B2", "relative_intensity": null, "raman_active": true, "kinetic_energy": "H 99%", "motion": "turns H₂O groups"}, {"frequency_cm-1": 637, "symmetry": "E (⊥ c)", "relative_intensity": 0, "raman_active": true, "kinetic_energy": "H 97%", "motion": "turns H₂O groups"}, {"frequency_cm-1": 639, "symmetry": "B2", "relative_intensity": null, "raman_active": true, "kinetic_energy": "H 99%", "motion": "turns H₂O groups"}, {"frequency_cm-1": 649, "symmetry": "E (⊥ c)", "relative_intensity": 1, "raman_active": true, "kinetic_energy": "H 95%", "motion": "turns H₂O groups"}, {"frequency_cm-1": 653, "symmetry": "A2", "relative_intensity": null, "raman_active": false, "kinetic_energy": "H 99%", "motion": "turns H₂O groups"}, {"frequency_cm-1": 680, "symmetry": "B2", "relative_intensity": null, "raman_active": true, "kinetic_energy": "H 98%", "motion": "turns H₂O groups"}, {"frequency_cm-1": 681, "symmetry": "A1 (∥ c)", "relative_intensity": 5, "raman_active": true, "kinetic_energy": "H 88%", "motion": "turns H₂O groups"}, {"frequency_cm-1": 682, "symmetry": "E (⊥ c)", "relative_intensity": 0, "raman_active": true, "kinetic_energy": "H 91%", "motion": "turns H₂O groups"}, {"frequency_cm-1": 692, "symmetry": "A2", "relative_intensity": null, "raman_active": false, "kinetic_energy": "H 97%", "motion": "turns H₂O groups"}, {"frequency_cm-1": 703, "symmetry": "E (⊥ c)", "relative_intensity": 0, "raman_active": true, "kinetic_energy": "H 88%", "motion": "turns H₂O groups"}, {"frequency_cm-1": 711, "symmetry": "A2", "relative_intensity": null, "raman_active": false, "kinetic_energy": "H 97%", "motion": "turns H₂O groups"}, {"frequency_cm-1": 714, "symmetry": "E (⊥ c)", "relative_intensity": 0, "raman_active": true, "kinetic_energy": "H 92%", "motion": "turns H₂O groups"}, {"frequency_cm-1": 717, "symmetry": "B1", "relative_intensity": null, "raman_active": true, "kinetic_energy": "H 94%", "motion": "turns H₂O groups"}, {"frequency_cm-1": 726, "symmetry": "B2", "relative_intensity": null, "raman_active": true, "kinetic_energy": "H 95%", "motion": "turns H₂O groups"}, {"frequency_cm-1": 731, "symmetry": "E (⊥ c)", "relative_intensity": 0, "raman_active": true, "kinetic_energy": "H 80%", "motion": "turns H₂O groups"}, {"frequency_cm-1": 744, "symmetry": "A1 (∥ c)", "relative_intensity": 0, "raman_active": true, "kinetic_energy": "H 89%", "motion": "turns H₂O groups"}, {"frequency_cm-1": 755, "symmetry": "E (⊥ c)", "relative_intensity": 0, "raman_active": true, "kinetic_energy": "H 61%, O 31%", "motion": "turns H₂O groups"}, {"frequency_cm-1": 765, "symmetry": "B1", "relative_intensity": null, "raman_active": true, "kinetic_energy": "H 56%, O 37%", "motion": "turns H₂O groups"}, {"frequency_cm-1": 767, "symmetry": "A2", "relative_intensity": null, "raman_active": false, "kinetic_energy": "H 97%", "motion": "turns H₂O groups"}, {"frequency_cm-1": 772, "symmetry": "B2", "relative_intensity": null, "raman_active": true, "kinetic_energy": "H 97%", "motion": "turns H₂O groups"}, {"frequency_cm-1": 777, "symmetry": "A1 (∥ c)", "relative_intensity": 25, "raman_active": true, "kinetic_energy": "O 58%, H 26%, As 16%", "motion": "stretches As–O antisymmetrically"}, {"frequency_cm-1": 778, "symmetry": "B1", "relative_intensity": null, "raman_active": true, "kinetic_energy": "H 49%, O 44%"}, {"frequency_cm-1": 791, "symmetry": "A1 (∥ c)", "relative_intensity": 0, "raman_active": true, "kinetic_energy": "O 76%, H 24%", "motion": "stretches As–O symmetrically"}, {"frequency_cm-1": 799, "symmetry": "B1", "relative_intensity": null, "raman_active": true, "kinetic_energy": "H 56%, O 42%", "motion": "turns H₂O groups"}, {"frequency_cm-1": 802, "symmetry": "E (⊥ c)", "relative_intensity": 7, "raman_active": true, "kinetic_energy": "H 62%, O 31%", "motion": "turns H₂O groups"}, {"frequency_cm-1": 806, "symmetry": "E (⊥ c)", "relative_intensity": 4, "raman_active": true, "kinetic_energy": "H 79%, O 18%", "motion": "turns H₂O groups"}, {"frequency_cm-1": 812, "symmetry": "A1 (∥ c)", "relative_intensity": 2, "raman_active": true, "kinetic_energy": "H 75%, O 25%", "motion": "turns H₂O groups"}, {"frequency_cm-1": 817, "symmetry": "B1", "relative_intensity": null, "raman_active": true, "kinetic_energy": "H 57%, O 43%", "motion": "turns H₂O groups"}, {"frequency_cm-1": 820, "symmetry": "E (⊥ c)", "relative_intensity": 13, "raman_active": true, "kinetic_energy": "H 62%, O 31%", "motion": "turns H₂O groups"}, {"frequency_cm-1": 831, "symmetry": "B2", "relative_intensity": null, "raman_active": true, "kinetic_energy": "H 98%", "motion": "turns H₂O groups"}, {"frequency_cm-1": 838, "symmetry": "A2", "relative_intensity": null, "raman_active": false, "kinetic_energy": "H 98%", "motion": "turns H₂O groups"}, {"frequency_cm-1": 846, "symmetry": "E (⊥ c)", "relative_intensity": 17, "raman_active": true, "kinetic_energy": "H 68%, O 27%", "motion": "turns H₂O groups"}, {"frequency_cm-1": 863, "symmetry": "E (⊥ c)", "relative_intensity": 0, "raman_active": true, "kinetic_energy": "H 95%", "motion": "turns H₂O groups"}, {"frequency_cm-1": 883, "symmetry": "A1 (∥ c)", "relative_intensity": 0, "raman_active": true, "kinetic_energy": "H 85%, O 15%", "motion": "turns H₂O groups"}, {"frequency_cm-1": 900, "symmetry": "B1", "relative_intensity": null, "raman_active": true, "kinetic_energy": "H 73%, O 23%", "motion": "turns H₂O groups"}, {"frequency_cm-1": 916, "symmetry": "E (⊥ c)", "relative_intensity": 0, "raman_active": true, "kinetic_energy": "H 93%", "motion": "turns H₂O groups"}, {"frequency_cm-1": 951, "symmetry": "A1 (∥ c)", "relative_intensity": 0, "raman_active": true, "kinetic_energy": "H 90%", "motion": "turns H₂O groups"}, {"frequency_cm-1": 955, "symmetry": "B1", "relative_intensity": null, "raman_active": true, "kinetic_energy": "H 89%", "motion": "turns H₂O groups"}, {"frequency_cm-1": 1634, "symmetry": "E (⊥ c)", "relative_intensity": 1, "raman_active": true, "kinetic_energy": "H 94%", "motion": "bends H₂O groups"}, {"frequency_cm-1": 1652, "symmetry": "E (⊥ c)", "relative_intensity": 1, "raman_active": true, "kinetic_energy": "H 93%", "motion": "bends H₂O groups"}, {"frequency_cm-1": 1670, "symmetry": "A2", "relative_intensity": null, "raman_active": false, "kinetic_energy": "H 94%", "motion": "bends H₂O groups"}, {"frequency_cm-1": 1670, "symmetry": "B2", "relative_intensity": null, "raman_active": true, "kinetic_energy": "H 94%", "motion": "bends H₂O groups"}, {"frequency_cm-1": 1681, "symmetry": "E (⊥ c)", "relative_intensity": 10, "raman_active": true, "kinetic_energy": "H 94%", "motion": "bends H₂O groups"}, {"frequency_cm-1": 1720, "symmetry": "B1", "relative_intensity": null, "raman_active": true, "kinetic_energy": "H 94%", "motion": "bends H₂O groups"}, {"frequency_cm-1": 1725, "symmetry": "A1 (∥ c)", "relative_intensity": 0, "raman_active": true, "kinetic_energy": "H 94%", "motion": "bends H₂O groups"}, {"frequency_cm-1": 1729, "symmetry": "A1 (∥ c)", "relative_intensity": 0, "raman_active": true, "kinetic_energy": "H 94%", "motion": "bends H₂O groups"}, {"frequency_cm-1": 1731, "symmetry": "E (⊥ c)", "relative_intensity": 0, "raman_active": true, "kinetic_energy": "H 94%", "motion": "bends H₂O groups"}, {"frequency_cm-1": 1746, "symmetry": "B1", "relative_intensity": null, "raman_active": true, "kinetic_energy": "H 94%", "motion": "bends H₂O groups"}, {"frequency_cm-1": 1768, "symmetry": "B1", "relative_intensity": null, "raman_active": true, "kinetic_energy": "H 95%", "motion": "bends H₂O groups"}, {"frequency_cm-1": 1778, "symmetry": "A1 (∥ c)", "relative_intensity": 0, "raman_active": true, "kinetic_energy": "H 95%", "motion": "bends H₂O groups"}, {"frequency_cm-1": 3297, "symmetry": "A2", "relative_intensity": null, "raman_active": false, "kinetic_energy": "H 93%", "motion": "stretches O–H"}, {"frequency_cm-1": 3298, "symmetry": "B2", "relative_intensity": null, "raman_active": true, "kinetic_energy": "H 93%", "motion": "stretches O–H"}, {"frequency_cm-1": 3301, "symmetry": "E (⊥ c)", "relative_intensity": 11, "raman_active": true, "kinetic_energy": "H 93%", "motion": "stretches O–H antisymmetrically"}, {"frequency_cm-1": 3328, "symmetry": "E (⊥ c)", "relative_intensity": 1, "raman_active": true, "kinetic_energy": "H 94%", "motion": "stretches O–H"}, {"frequency_cm-1": 3332, "symmetry": "B2", "relative_intensity": null, "raman_active": true, "kinetic_energy": "H 95%", "motion": "stretches O–H"}, {"frequency_cm-1": 3333, "symmetry": "A2", "relative_intensity": null, "raman_active": false, "kinetic_energy": "H 95%", "motion": "stretches O–H"}, {"frequency_cm-1": 3334, "symmetry": "A1 (∥ c)", "relative_intensity": 100, "raman_active": true, "kinetic_energy": "H 93%", "motion": "stretches O–H"}, {"frequency_cm-1": 3343, "symmetry": "E (⊥ c)", "relative_intensity": 40, "raman_active": true, "kinetic_energy": "H 95%", "motion": "stretches O–H"}, {"frequency_cm-1": 3359, "symmetry": "E (⊥ c)", "relative_intensity": 0, "raman_active": true, "kinetic_energy": "H 94%", "motion": "stretches O–H"}, {"frequency_cm-1": 3368, "symmetry": "B1", "relative_intensity": null, "raman_active": true, "kinetic_energy": "H 95%", "motion": "stretches O–H symmetrically"}, {"frequency_cm-1": 3373, "symmetry": "A1 (∥ c)", "relative_intensity": 38, "raman_active": true, "kinetic_energy": "H 95%", "motion": "stretches O–H"}, {"frequency_cm-1": 3384, "symmetry": "E (⊥ c)", "relative_intensity": 31, "raman_active": true, "kinetic_energy": "H 96%", "motion": "stretches O–H symmetrically"}, {"frequency_cm-1": 3398, "symmetry": "B2", "relative_intensity": null, "raman_active": true, "kinetic_energy": "H 92%", "motion": "stretches O–H antisymmetrically"}, {"frequency_cm-1": 3399, "symmetry": "A2", "relative_intensity": null, "raman_active": false, "kinetic_energy": "H 92%", "motion": "stretches O–H antisymmetrically"}, {"frequency_cm-1": 3416, "symmetry": "B1", "relative_intensity": null, "raman_active": true, "kinetic_energy": "H 95%", "motion": "stretches O–H"}, {"frequency_cm-1": 3420, "symmetry": "E (⊥ c)", "relative_intensity": 19, "raman_active": true, "kinetic_energy": "H 96%", "motion": "stretches O–H symmetrically"}, {"frequency_cm-1": 3444, "symmetry": "A2", "relative_intensity": null, "raman_active": false, "kinetic_energy": "H 92%", "motion": "stretches O–H antisymmetrically"}, {"frequency_cm-1": 3444, "symmetry": "B2", "relative_intensity": null, "raman_active": true, "kinetic_energy": "H 92%", "motion": "stretches O–H antisymmetrically"}, {"frequency_cm-1": 3448, "symmetry": "B1", "relative_intensity": null, "raman_active": true, "kinetic_energy": "H 96%", "motion": "stretches O–H symmetrically"}, {"frequency_cm-1": 3451, "symmetry": "A1 (∥ c)", "relative_intensity": 3, "raman_active": true, "kinetic_energy": "H 96%", "motion": "stretches O–H symmetrically"}, {"frequency_cm-1": 3473, "symmetry": "E (⊥ c)", "relative_intensity": 64, "raman_active": true, "kinetic_energy": "H 92%", "motion": "stretches O–H antisymmetrically"}, {"frequency_cm-1": 3503, "symmetry": "E (⊥ c)", "relative_intensity": 75, "raman_active": true, "kinetic_energy": "H 92%", "motion": "stretches O–H antisymmetrically"}, {"frequency_cm-1": 3518, "symmetry": "A1 (∥ c)", "relative_intensity": 0, "raman_active": true, "kinetic_energy": "H 96%", "motion": "stretches O–H symmetrically"}, {"frequency_cm-1": 3537, "symmetry": "B1", "relative_intensity": null, "raman_active": true, "kinetic_energy": "H 95%", "motion": "stretches O–H"}]}, "ground_state": {"method": "r²SCAN", "program": "dft", "energy_above_hull_meV_per_atom": 0, "magnetic_order": "none"}, "notes_on_the_results": {"notes": ["The Born charges, as means over directions and each element's atoms, are 1.16 for K, 2.38 for Sr, 0.59 for H, 3.15 for As and −1.34 for O. A line's dipole needn't follow from the mean Born charges, since their principal values run from 0.22 to 1.28 for H and from −2.51 to −0.79 for O."]}, "run_times": {"this_property": ["r²SCAN DFPT Γ-point phonons, permittivity and Born charges with their ground state (62 atoms, 25 k-points, further k-points of its own for the field's response): 3.0 min on 16 vCPUs (Intel Xeon)."]}}